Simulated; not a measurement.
{"formula": "Hg6Si2O7", "space_group": "C2/m", "property": "self-trapping of a carrier as a small polaron", "of": {"carrier": "electron"}, "method": {"name": "r²SCAN supercell at one k-point, searched from several distortions in PBEsol, with the carrier's self-interaction avoided by taking its energy from an orbital of the distorted, neutral cell and its forces from a run with a twentieth of it", "program": "VASP 6.6.1, with our DFT code for the permittivities", "known_error": "In 34 cases in oxides and halides, of which only three were free holes, it agreed with measurement on whether a carrier traps itself."}, "notes": ["A starting distortion around a single atom was calculated for Hg, and for no other element.", "Only a few of the crystal's bonds and sites were distorted, so a trap elsewhere isn't ruled out.", "The values leave out spin–orbit coupling.", "The remaining notes are on the crystal's structure and ground state.", "The gap in r²SCAN is typically 20 to 30% too narrow, by our tests."], "values": {"trapping_energy_eV": 0.0}, "structure": {"cell": {"a": 11.818, "b": 7.634, "c": 6.1, "beta": 111.57}, "sites": [["Hg", "4i", 0.3853, 0, 0.9528], ["Hg", "8j", 0.116, 0.26, 0.5831], ["Si", "4i", 0.1474, 0, 0.1031], ["O", "2a", 0, 0, 0], ["O", "4i", 0.1944, 0, 0.8805], ["O", "8j", 0.1937, 0.1766, 0.262]], "relaxed_in": "r²SCAN", "starting_structure": "a measured one from the Crystallography Open Database"}, "ground_state": {"method": "r²SCAN", "program": "our DFT code", "energy_above_hull_meV_per_atom": 0, "magnetic_order": "none"}, "notes_on_the_results": {"notes": ["The supercell has 60 atoms, and its images lie 9.8 Å apart. In that cell, at one mean-value k-point, away from Γ, VASP relaxed three starting distortions with PBEsol, in which none bound the electron, and then the likeliest of them with r²SCAN. In r²SCAN, at that k-point, the undistorted cell's lowest empty orbital is 61% on Hg and 37% on O, counting only what lies within spheres about the atoms, which would miss much of it if it is s-like.", "No self-trapped electron was found. From the likeliest starting structure it spread too far to count as localised in both functionals, even when the forces that it exerts on the atoms were artificially increased. So the trapping energy is given as 0. A large polaron, wider than the cell, isn't ruled out."]}, "run_times": {"this_property": ["Our DFT code, r²SCAN single point, 2 runs (15 atoms): 9 s (36 k-points) and 12 s (150 k-points) on 4 vCPUs.", "Our DFT code, r²SCAN DFPT Γ-point phonons, permittivity and Born charges with their ground state (15 atoms, 60 k-points, further k-points of its own for the field's response): 45 s on 16 vCPUs (AMD EPYC)."]}}